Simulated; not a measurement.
{"formula": "MgAl2S4", "space_group": "Pnma", "property": "a calculation that gave no result", "of": {"calculation": "band gap's change with temperature"}, "method": {"name": "the non-adiabatic theory of Allen, Heine and Cardona, with r²SCAN's electrons and harmonic phonons from displaced atoms in a supercell", "program": "VASP 6.6.1, and our DFT code for the ground state and the response to a field"}, "notes": ["The remaining notes are on the crystal's structure and ground state.", "The gap in r²SCAN is typically 20 to 30% too narrow, by our tests."], "caution": "The crystal's structure or ground state is in some doubt; see the notes after the results.", "structure": {"cell": {"a": 12.549, "b": 7.234, "c": 5.925}, "sites": [["Mg", "4c", 0.2347, 0.25, 0.4979], ["Al", "4a", 0, 0, 0], ["Al", "4c", 0.4149, 0.25, 0.91], ["S", "4c", 0.0739, 0.25, 0.7711], ["S", "4c", 0.4158, 0.25, 0.2868], ["S", "8d", 0.158, 0.5048, 0.2396]], "relaxed_in": "r²SCAN", "starting_structure": "a measured one from the Crystallography Open Database"}, "ground_state": {"method": "r²SCAN", "program": "our DFT code", "energy_above_hull_meV_per_atom": 0, "magnetic_order": "none"}, "notes_on_the_results": {"notes": ["It was stopped before it finished.", "The remaining notes are on the crystal's structure and ground state.", "Only estimates put some other structures of this formula higher, so one may still be lower. They rest on stored DFT results in ABINIT's r²SCAN, shifted by a fit to the scale of our DFT code's r²SCAN. Only the shift depends on structures that a learned potential relaxed."]}, "run_times": {"this_calculation": ["Our DFT code, r²SCAN single point (28 atoms, 16 k-points): 13 s on 4 vCPUs (AMD EPYC).", "Our DFT code, r²SCAN DFPT permittivity and Born charges with their ground state (28 atoms, 16 k-points, further k-points of its own for the field's response): 2.2 min on 4 vCPUs (Intel Xeon Platinum 8488C)."]}}